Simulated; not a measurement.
{"material": "amorphous SiO₂/largely crystalline HfO₂ with an oxide layer of 75% Sn and 25% Nb", "family": "dipole layers between amorphous silica and largely crystalline hafnia", "design": {"dopant": "Sn", "codopant": "Nb", "share": 25}, "added_cations_1e14_per_cm2": {"Nb": 1.81, "Sn": 5.44}, "method": "Learned potentials made this structure. NEP89 quenched the two films, and PET-MAD relaxed them, and then, with every mass set to 25 u, melted the middle of the stack at 5000 K, held it at 3200 K for 4.5 ps, cooled it to 1400 K in 9 ps and then to 100 K, and relaxed it. r²SCAN at 500 eV (PAW, Γ point, dipole correction) then relaxed it for up to 12 steps, towards 0.12 eV/Å. Atoms tagged 0 stayed where the potentials put them, and those tagged 2 moved as one body. The undoped stacks' and crystalline oxides' values were calculated beforehand in the DFT code, with the same PAW files. A threshold shift is the vacuum step of a blank, which is the same stack with a layer of HfO₂, less this stack's.", "check_against_measurements": "This method missed its check: for six elements, differences between mean shifts were 0.32 V off, where 0.25 was allowed and predicting no change gives 0.44. That supports a large change's direction, and not its size. The other quantities are unchecked. No measured shift was compared for Nb. No measured shift was compared for Sn.", "limits": "There is no silicon channel, gate metal or fixed charge, and the layer was put at the interface by hand. The potentials have no explicit long-range electrostatics. PET-MAD's energies favour large dipoles more than r²SCAN's do, so it probably exaggerates differences between layers. The slab's free faces can set its gap. The melt's height is fixed by an assumed volume for each oxide, which the added thickness mostly repeats.", "note": "This is one small glass. Its step scatters from glass to glass by 0.6 to 1.2 V, depending on the layer, so only the mean of many is a prediction. A state's shares are as the DFT code divides it among the atoms, and another division would give other shares.", "zero_of_the_shifts": "The blank only adds HfO₂ to HfO₂, which should shift nothing, yet its vacuum step lies 0.26 ± 0.05 V from that of the stack with no layer, for an unknown cause. So the zero of these shifts is unsure by about that much, and those from the blank were mostly more negative than the measured ones. This layer's mean shift is negative from the blank and positive from the stack with no layer, so the calculation doesn't show which way it moves a threshold.", "threshold_shift_of_all_cells_V": {"mean": -0.129, "standard_error": 0.076, "cells": 112, "mean_from_the_stack_with_no_layer": 0.129}, "r2SCAN": {"vacuum_step_hafnia_less_silica_eV": -1.658, "slab_gap_eV": 2.325, "highest_filled_state_shares": {"O": 0.97, "Si": 0.0, "Hf": 0.02, "Nb": 0.0, "Sn": 0.02}, "lowest_empty_state_shares": {"O": 0.55, "Si": 0.01, "Hf": 0.02, "Nb": 0.08, "Sn": 0.34}, "threshold_shift_V": 0.041, "largest_force_left_eV_per_angstrom": 0.702, "dopants": {"Nb": {"effective_coordination_number": 4.65, "oxygen_bond_angstrom": 1.913, "share_of_its_oxygens_on_Si": 0.4, "share_of_its_oxygens_on_Hf": 0.4}, "Sn": {"effective_coordination_number": 4.72, "oxygen_bond_angstrom": 2.023, "share_of_its_oxygens_on_Si": 0.22, "share_of_its_oxygens_on_Hf": 0.57}}, "Si_O_Si_bridges": 43, "oxygens_on_one_Si": 10, "O_O_bonds": 0}, "structure_from_the_learned_potentials": {"cell_angstrom": [10.5, 10.5, 29.0], "elements": "O O O O Si O Si O O O O O Si O O Si Si Si O Si Si O O O Si O Si O O Si O O O Si O O O O O Si Si O O Si O O O O O Si Si O O O O O O Si Si O Si O O O Si Si O O Si O O Si O O Hf Hf O O O O O O O O O Hf Hf O Hf O Hf Hf Hf Hf O O Hf O Hf O O O O O O O O Hf Hf O Hf Hf Hf O O O Hf O O O O O O Hf O Hf O O O O O O Hf Hf O O O Hf O O O O Hf Hf Nb Sn O O O O Sn Sn O Sn O Sn O O O O O O O O O Sn O O Nb", "tags": "1011000011011110101110010000111011011111000100010111010000001110010100101121121211222112121112222122121112122222112222212112111112122121111222121111111111111111111111111", "positions_angstrom": [[3.881, 7.852, 10.486], [8.443, 6.073, 7.574], [1.127, 2.819, 14.776], [2.973, 8.6, 12.943], [9.724, 2.888, 8.055], [2.887, 0.908, 7.76], [4.263, 3.494, 6.727], [10.034, 6.24, 5.564], [0.696, 8.644, 9.976], [0.205, 1.854, 11.638], [4.219, 4.968, 6.061], [9.714, 6.546, 9.971], [3.275, 1.922, 9.045], [4.423, 5.365, 10.113], [0.769, 6.964, 15.841], [7.697, 0.242, 5.585], [1.637, 2.58, 11.609], [8.454, 5.959, 5.941], [6.449, 4.978, 11.913], [4.841, 4.994, 11.644], [5.171, 2.122, 11.199], [3.634, 6.554, 7.922], [2.22, 6.694, 5.758], [1.438, 4.163, 11.946], [1.938, 1.7, 6.673], [7.77, 4.581, 5.35], [6.352, 8.117, 5.844], [4.83, 7.526, 5.7], [6.42, 2.819, 10.414], [4.127, 7.823, 12.108], [8.723, 3.465, 11.424], [3.028, 2.708, 5.971], [8.922, 8.849, 8.708], [8.969, 5.54, 8.982], [8.655, 2.882, 6.868], [9.326, 1.948, 9.284], [2.162, 5.634, 13.993], [5.567, 8.518, 12.517], [2.101, 2.415, 10.041], [9.287, 2.004, 10.92], [7.491, 9.409, 8.228], [9.236, 10.458, 5.141], [0.541, 7.594, 7.659], [0.648, 7.056, 10.518], [6.641, 9.567, 5.112], [3.904, 3.24, 8.32], [10.012, 4.357, 8.69], [6.64, 9.716, 9.575], [6.643, 8.289, 7.427], [3.472, 6.545, 9.539], [7.331, 4.068, 10.9], [4.879, 7.122, 18.397], [7.672, 0.173, 7.219], [0.672, 6.686, 12.096], [0.144, 10.117, 7.426], [0.609, 8.67, 5.258], [5.844, 3.1, 6.556], [0.024, 8.908, 8.507], [0.727, 7.261, 6.058], [7.322, 1.73, 5.033], [0.896, 5.295, 12.984], [4.397, 3.432, 11.849], [1.904, 6.294, 9.833], [1.306, 0.767, 5.501], [0.179, 10.134, 5.796], [2.875, 9.388, 14.399], [0.671, 2.4, 7.474], [7.961, 6.882, 14.686], [3.73, 6.478, 6.325], [7.495, 7.1, 5.298], [4.371, 1.297, 10.041], [7.357, 3.101, 5.939], [9.929, 0.051, 18.411], [4.863, 1.852, 20.266], [7.346, 7.028, 23.539], [3.496, 1.909, 18.282], [1.798, 9.797, 17.992], [8.493, 1.779, 23.967], [10.213, 8.688, 20.367], [8.82, 3.53, 22.154], [2.41, 3.654, 18.318], [2.129, 1.566, 19.716], [3.243, 5.275, 23.965], [0.846, 3.526, 21.961], [0.806, 8.778, 23.92], [0.858, 10.324, 19.843], [8.902, 1.808, 18.656], [8.495, 8.777, 23.967], [1.124, 3.483, 19.877], [6.094, 3.531, 21.954], [3.508, 8.722, 18.697], [6.247, 3.538, 19.771], [0.919, 7.003, 19.785], [7.346, 3.529, 23.541], [3.249, 8.782, 23.964], [6.053, 8.78, 23.908], [4.685, 8.781, 22.434], [7.704, 7.213, 17.523], [9.937, 8.779, 22.445], [3.248, 1.779, 23.963], [4.243, 2.928, 14.92], [3.565, 3.529, 22.146], [3.403, 8.208, 15.444], [7.409, 5.45, 19.788], [3.526, 5.349, 16.538], [3.569, 7.029, 22.154], [7.662, 3.468, 18.249], [4.685, 1.781, 22.434], [7.348, 0.028, 23.54], [0.804, 1.78, 23.922], [9.936, 1.78, 22.446], [2.098, 3.527, 23.544], [6.097, 0.193, 19.765], [7.605, 5.014, 9.634], [8.818, 7.032, 22.149], [6.048, 5.28, 23.911], [2.098, 7.029, 23.545], [6.095, 7.027, 21.952], [0.847, 7.032, 21.96], [4.937, 5.246, 20.269], [3.568, 0.032, 22.147], [2.248, 8.714, 20.214], [3.818, 0.186, 14.483], [2.103, 0.028, 23.546], [9.775, 1.689, 16.493], [6.329, 7.173, 19.73], [9.485, 9.059, 16.308], [10.175, 1.718, 20.357], [7.41, 1.774, 20.124], [0.801, 5.283, 23.912], [4.899, 3.481, 18.262], [8.491, 5.282, 23.964], [4.682, 5.278, 22.436], [3.604, 5.305, 18.623], [6.052, 1.782, 23.908], [4.928, 8.827, 20.33], [10.167, 5.224, 20.35], [9.285, 6.886, 16.154], [7.26, 8.967, 19.389], [8.821, 0.029, 22.154], [0.847, 0.028, 21.965], [6.096, 0.028, 21.954], [0.519, 0.046, 16.567], [9.932, 5.282, 22.44], [2.808, 1.904, 14.652], [6.921, 10.101, 11.479], [9.224, 4.882, 16.478], [10.214, 3.43, 18.494], [7.887, 2.86, 14.67], [4.261, 6.233, 12.535], [8.98, 5.048, 18.573], [9.731, 3.364, 15.207], [2.365, 7.032, 18.196], [7.77, 9.238, 17.377], [8.424, 0.783, 11.33], [6.924, 8.394, 14.143], [10.114, 4.904, 13.87], [2.442, 1.393, 16.608], [8.037, 9.238, 12.827], [4.538, 0.04, 18.371], [2.557, 1.819, 12.686], [7.269, 0.598, 17.919], [10.13, 6.666, 18.238], [1.402, 9.923, 14.837], [5.689, 0.99, 12.217], [6.36, 1.994, 15.609], [2.173, 5.334, 20.111], [6.538, 9.432, 15.753], [2.506, 6.516, 15.605]]}, "structure_after_r2SCAN": {"cell_angstrom": [10.5, 10.5, 29.0], "elements": "O O O O Si O Si O O O O O Si O O Si Si Si O Si Si O O O Si O Si O O Si O O O Si O O O O O Si Si O O Si O O O O O Si Si O O O O O O Si Si O Si O O O Si Si O O Si O O Si O O Hf Hf O O O O O O O O O Hf Hf O Hf O Hf Hf Hf Hf O O Hf O Hf O O O O O O O O Hf Hf O Hf Hf Hf O O O Hf O O O O O O Hf O Hf O O O O O O Hf Hf O O O Hf O O O O Hf Hf Nb Sn O O O O Sn Sn O Sn O Sn O O O O O O O O O Sn O O Nb", "tags": "1011000011011110101110010000111011011111000100010111010000001110010100101121121211222112121112222122121112122222112222212112111112122121111222121111111111111111111111111", "positions_angstrom": [[3.834, 7.773, 10.384], [8.443, 6.073, 7.574], [1.086, 2.624, 14.62], [2.822, 8.374, 12.781], [9.724, 2.888, 8.055], [2.887, 0.908, 7.76], [4.263, 3.494, 6.727], [10.034, 6.24, 5.564], [0.674, 8.6, 9.988], [0.164, 1.754, 11.636], [4.219, 4.968, 6.061], [9.616, 6.538, 9.962], [3.291, 1.907, 9.035], [4.314, 5.263, 10.116], [0.413, 6.744, 15.494], [7.697, 0.242, 5.585], [1.593, 2.478, 11.561], [8.454, 5.959, 5.941], [6.429, 4.985, 11.843], [4.816, 4.95, 11.625], [5.143, 2.096, 11.268], [3.634, 6.554, 7.922], [2.22, 6.694, 5.758], [1.362, 4.052, 11.863], [1.938, 1.7, 6.673], [7.77, 4.581, 5.35], [6.352, 8.117, 5.844], [4.83, 7.526, 5.7], [6.401, 2.761, 10.48], [4.069, 7.736, 11.983], [8.733, 3.495, 11.398], [3.028, 2.708, 5.971], [8.916, 8.888, 8.761], [8.93, 5.506, 8.964], [8.655, 2.882, 6.868], [9.309, 1.938, 9.288], [2.037, 5.511, 13.876], [5.446, 8.54, 12.348], [2.082, 2.341, 10.018], [9.256, 2.01, 10.913], [7.491, 9.409, 8.228], [9.236, 10.458, 5.141], [0.541, 7.594, 7.659], [0.566, 7.008, 10.492], [6.641, 9.567, 5.112], [3.904, 3.24, 8.32], [10.012, 4.357, 8.69], [6.547, 9.789, 9.486], [6.643, 8.289, 7.427], [3.391, 6.454, 9.502], [7.314, 4.041, 10.868], [4.379, 6.742, 18.035], [7.672, 0.173, 7.219], [0.534, 6.57, 12.061], [0.144, 10.117, 7.426], [0.609, 8.67, 5.258], [5.844, 3.1, 6.556], [0.024, 8.908, 8.507], [0.727, 7.261, 6.058], [7.322, 1.73, 5.033], [0.78, 5.164, 12.879], [4.394, 3.4, 11.946], [1.825, 6.225, 9.825], [1.306, 0.767, 5.501], [0.179, 10.134, 5.796], [2.616, 9.116, 14.206], [0.671, 2.4, 7.474], [7.722, 6.486, 14.101], [3.73, 6.478, 6.325], [7.495, 7.1, 5.298], [4.36, 1.295, 10.085], [7.357, 3.101, 5.939], [9.224, -0.45, 17.975], [4.346, 1.438, 19.91], [6.799, 6.609, 23.164], [3.066, 1.517, 18.052], [1.234, 9.427, 17.617], [7.946, 1.359, 23.592], [9.668, 8.27, 19.97], [8.273, 3.111, 21.779], [1.953, 3.224, 17.999], [1.599, 1.133, 19.373], [2.696, 4.856, 23.589], [0.299, 3.106, 21.586], [0.26, 8.359, 23.544], [0.262, 9.905, 19.463], [8.455, 1.479, 18.214], [7.948, 8.357, 23.592], [0.636, 3.079, 19.522], [5.547, 3.111, 21.579], [3.002, 8.343, 18.287], [5.788, 3.173, 19.418], [0.407, 6.604, 19.417], [6.799, 3.109, 23.165], [2.702, 8.363, 23.588], [5.506, 8.361, 23.533], [4.138, 8.361, 22.058], [7.294, 7.074, 16.766], [9.39, 8.36, 22.07], [2.701, 1.36, 23.588], [4.603, 2.117, 15.087], [3.018, 3.109, 21.771], [3.059, 8.038, 15.398], [6.902, 5.179, 19.302], [3.152, 4.898, 16.232], [3.022, 6.61, 21.779], [7.228, 3.128, 17.949], [4.138, 1.361, 22.058], [6.802, -0.392, 23.165], [0.257, 1.361, 23.546], [9.39, 1.36, 22.071], [1.552, 3.108, 23.169], [5.533, -0.241, 19.47], [7.558, 4.911, 9.55], [8.271, 6.612, 21.774], [5.502, 4.86, 23.536], [1.552, 6.609, 23.169], [5.548, 6.608, 21.577], [0.301, 6.612, 21.585], [4.475, 4.882, 19.912], [3.022, -0.388, 21.772], [1.712, 8.301, 19.778], [3.589, -0.114, 14.285], [1.556, -0.391, 23.17], [9.562, 1.332, 16.162], [5.76, 6.816, 19.418], [9.126, 8.741, 15.697], [9.633, 1.283, 19.921], [6.885, 1.264, 19.582], [0.254, 4.864, 23.537], [4.439, 3.109, 17.996], [7.944, 4.862, 23.588], [4.135, 4.859, 22.06], [3.152, 4.87, 18.279], [5.506, 1.362, 23.532], [4.394, 8.429, 19.956], [9.643, 4.827, 19.958], [8.956, 6.457, 15.673], [6.692, 8.666, 18.841], [8.274, -0.391, 21.779], [0.3, -0.392, 21.589], [5.549, -0.391, 21.579], [0.112, -0.389, 16.098], [9.386, 4.863, 22.064], [2.766, 1.628, 14.574], [6.88, 10.136, 11.344], [8.796, 4.478, 16.102], [9.77, 3.066, 18.098], [7.74, 2.28, 14.331], [4.266, 6.198, 12.514], [8.519, 4.69, 18.191], [9.588, 2.994, 14.91], [1.879, 6.623, 17.728], [7.561, 9.011, 16.989], [8.311, 0.894, 11.439], [6.963, 8.152, 13.658], [9.993, 4.699, 13.77], [2.168, 0.99, 16.289], [8.086, 8.961, 12.343], [4.068, -0.376, 18.005], [2.552, 1.718, 12.638], [6.813, 0.482, 17.054], [9.617, 6.321, 17.837], [1.121, 9.666, 14.456], [5.655, 0.942, 12.3], [6.367, 1.14, 15.12], [1.662, 4.956, 19.713], [6.474, 9.551, 15.029], [2.192, 6.307, 15.558]]}, "run_times": ["melt and quench of 2 cells with the learned potential PET-MAD, 64 runs (169 atoms): 3,264 to 5,570 s each on 4 vCPUs (AMD EPYC, Intel Xeon).", "r²SCAN relaxation, 126 runs (169 atoms): 157 to 1,310 s each on 16 vCPUs (AMD EPYC, Intel Xeon).", "HSE06 single point, 3 runs (169 atoms): 434 to 859 s each on 16 vCPUs (AMD EPYC, Intel Xeon)."]}